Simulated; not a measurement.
{"formula": "GeSb2Se4", "space_group": "R3m", "property": "effective masses", "method": {"name": "r²SCAN+rVV10 without spin–orbit coupling or phonons, as the bare bands' conductivity masses, averaged over each edge's carriers at 300 K", "program": "The DFT code and BoltzTraP2 26.3.1", "known_error": "In our tests on two lead chalcogenides, of whose gaps spin–orbit coupling takes much, masses without it were about four times the measured ones or more."}, "notes": ["A carrier's mass is the harmonic mean over directions.", "The distance to the next band is the least at one k-point, among the states within 0.1 eV of the edge.", "Coordinates of k are in the reciprocal axes of the conventional cell.", "The remaining notes are on the crystal's structure and ground state.", "With spin–orbit coupling a gap in r²SCAN+rVV10 is usually too narrow, so it needn't be nearer the real one than the gap without."], "caution": "Some of these results are doubtful; see the notes after them.", "values": {"electron_mass_mₑ": 0.41, "electron_masses_by_direction_mₑ": {"in the ab plane": 0.33, "along c": 0.79}, "electron_density_of_states_mass_mₑ": 0.89, "effective_density_of_conduction_states_at_300_K_per_cm3": 2.1e+19, "conduction_bottom_at": "near k = (0.02, 0.02, 1.46)", "distance_to_the_next_conduction_band_eV": 0.38, "hole_mass_mₑ": 0.27, "hole_masses_by_direction_mₑ": {"in the ab plane": 0.23, "along c": 0.43}, "hole_density_of_states_mass_mₑ": 1.4, "effective_density_of_valence_states_at_300_K_per_cm3": 4.3e+19, "valence_top_at": "near k = (0, 0.1, 0.3)", "distance_to_the_next_valence_band_eV": 0.62}, "structure": {"cell": {"a": 3.984, "c": 39.619}, "sites": [["Ge", "3a", 0, 0, 0], ["Sb", "3a", 0, 0, 0.1416], ["Sb", "3a", 0, 0, 0.5708], ["Se", "3a", 0, 0, 0.2777], ["Se", "3a", 0, 0, 0.4358], ["Se", "3a", 0, 0, 0.6987], ["Se", "3a", 0, 0, 0.8572]], "relaxed_in": "r²SCAN+rVV10", "starting_structure": "a calculated one, made by putting other elements into a structure from the Materials Project or the Crystallography Open Database and relaxing it with the learned potential PET-OMat"}, "ground_state": {"method": "r²SCAN+rVV10", "program": "dft", "energy_above_hull_meV_per_atom": 45, "magnetic_order": "none"}, "notes_on_the_results": {"notes": ["Spin–orbit coupling, which is left out, takes much of HSE06's gap, so the real masses may be far from these, and even several times lighter.", "The valence band comes within 0.02 eV of its top at a point near k = (0.02, 0.02, 1.46) too.", "Spin–orbit coupling may invert these bands, which would make these masses false.", "The remaining notes are on the crystal's structure and ground state.", "Another structure of this formula, one from OQMD in space group R-3m, lies 15 meV per atom below the crystal.", "In r²SCAN+rVV10, a gap as narrow as this crystal's is often half the real one, or less."]}, "run_times": {"this_property": ["r²SCAN+rVV10 single point with band energies, 2 runs (7 atoms, 128 k-points): 14 s (bands at 2 k-points) and 21 s (bands at 48 k-points) on 4 vCPUs (AMD EPYC).", "r²SCAN+rVV10 single point with band energies, 5 runs (7 atoms, 128 k-points): from 8 s (bands at 161 k-points) to 28 s (bands at 320 k-points) on 16 vCPUs, summing to 99 s.", "BoltzTraP2, band interpolation and Boltzmann transport (7 atoms, 3 bands, 673 irreducible k-points): 37 s on 4 vCPUs (AMD EPYC).", "Together these used 31 vCPU-minutes."]}}